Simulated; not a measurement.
{"formula": "TbMoO4Cl", "space_group": "C2/m", "property": "lattice thermal conductivity", "of": {"temperature_K": 600}, "method": {"name": "the phonons' Boltzmann equation with three-phonon, four-phonon and isotope scattering, and wave-like tunnelling between branches, on forces from r²SCAN", "program": "Our DFT code, phono3py 4.13 and FourPhonon 1.3, with our own scripts for the force constants", "known_error": "In our tests near 300 K, some in PBEsol, crystals that were too anharmonic for this method or had imaginary modes came out at 0.3 to 4 times the measured value."}, "notes": ["The crystal is taken as perfectly ordered, and any mixing of its elements on one kind of site, as in a solid solution, would usually lower the conductivity, and greatly if their masses differ widely.", "Wavevectors q are in the reciprocal axes of the conventional cell.", "Our tests of these vibrations against measurement had no crystal with a partly filled 4f shell in the core.", "The remaining notes are on the crystal's structure and ground state.", "Tb is calculated as trivalent, with its 4f electrons held in the core, so their moment and levels are left out. Its PAW file is pslibrary's, regenerated with an added f projector that was set by agreement with VASP.", "Tb's filled 4f level can really lie above the anions' bands, and narrow the gap greatly.", "The gap in r²SCAN is usually too narrow, unless a real 4f level lies inside it."], "caution": "Some of these results are doubtful; see the notes after them.", "structure": {"cell": {"a": 10.259, "b": 7.26, "c": 6.842, "beta": 107.14}, "sites": [["Tb", "4i", 0.2229, 0, 0.1109], ["Mo", "4i", 0.3626, 0, 0.7317], ["O", "4i", 0.2951, 0, 0.4667], ["O", "4i", 0.4592, 0, 0.2017], ["O", "8j", 0.199, 0.3114, 0.1525], ["Cl", "4i", 0.0095, 0, 0.7632]], "relaxed_in": "r²SCAN", "starting_structure": "a calculated one from the Materials Project"}, "values": {"conductivity_W_per_m_K": null}, "ground_state": {"method": "r²SCAN", "program": "our DFT code", "energy_above_hull_meV_per_atom": 0, "magnetic_order_without_4f_moments": "none"}, "notes_on_the_results": {"notes": ["The conductivity isn't settled, since at 600 K the calculated widths of its phonons are on average 10.0% of their frequencies, and we trust this perturbation theory only up to 8%. Without four-phonon scattering, whose calculated rates are unsure once they are so high, the mean width would be 5.8%. The fitted force constants give no imaginary phonon.", "The solution itself came to 1.19 W/(m K), as a mean over directions. That and the figures below may be far off, and count as no values. In our tests, crystals that were too anharmonic mostly came out at 0.4 to 0.9 times their measured conductivities, but CuI at 4 times. The force constants were fitted to the forces in 100 randomly displaced supercells, with Born charges found by perturbation theory in our DFT code with r²SCAN.", "By direction, the solution came to 1.17 W/(m K) along a, 1.01 along b and 1.33 along c, and its principal values are 1.01, 1.14 and 1.42. The lowest lies along b.", "The heat capacity is 2.20 MJ/(m³ K). In displacements as large as classical thermal motion's, the cubic forces are 20% of the harmonic ones. The strongest bonds set that figure, which says little of a loosely held atom. Over all the modes, most of which carry little heat, the phonons' widths are on average 10.0% of their frequencies, and would be 5.8% without four-phonon scattering. Four-phonon collisions make 32% of the scattering of those that carry the heat.", "Half of the heat is carried by phonons below 45 cm⁻¹, and nine tenths below 317, in a spectrum that reaches 996 and whose widest gap runs from 427 to 770. Half is carried by free paths of over 5.7 nm, in modes that hold 1.0% of the heat capacity. Half is carried by phonons that are faster than 2.6 km/s, and half by those that live longer than 1.9 ps. These medians follow whichever modes still carry the heat, so more scattering can raise them.", "By frequency, in steps of 100 cm⁻¹ from zero, the shares of the heat are 76, 10, 4, 2, 0, 0, 0, 1 and 4%, with 2% above 900. By branch, counted from the lowest at each wavevector, the first 6 carry 23, 33, 13, 3, 3 and 1%, and the other 36 together 25%.", "These are the 8 modes with the largest shares of the heat on this mesh of 630 wavevectors, each with its number of equivalent wavevectors, its frequency, speed and lifetime, and their joint share: branch 2 at q = (0, 0, 1/9), ×2, 15 cm⁻¹, 2.9 km/s, 27 ps, 2.6%; branch 2 at q = (0, 1/7, 1/9), ×4, 28 cm⁻¹, 3.8 km/s, 7.0 ps, 2.4%; branch 2 at q = (1/5, 0, 0), ×2, 17 cm⁻¹, 2.6 km/s, 22 ps, 2.1%; branch 3 at q = (1/5, 0, 0), ×2, 38 cm⁻¹, 5.5 km/s, 4.2 ps, 1.8%; branch 2 at q = (1/5, 1/7, −1/9), ×4, 33 cm⁻¹, 3.3 km/s, 7.1 ps, 1.7%; branch 2 at q = (1/5, 1/7, 0), ×4, 33 cm⁻¹, 3.4 km/s, 6.1 ps, 1.6%; branch 3 at q = (0, 0, 1/9), ×2, 29 cm⁻¹, 5.0 km/s, 5.6 ps, 1.6%; branch 3 at q = (0, 1/7, 1/9), ×4, 39 cm⁻¹, 4.7 km/s, 3.1 ps, 1.6%. The modes nearest Γ also stand for the longer waves that the mesh misses, so their shares, and those of the lowest frequencies, depend on the mesh. The four-phonon rates are sampled at random, so the lifetime and share of a mode that is scattered mostly that way can be far off.", "It would be 40% higher without four-phonon scattering, the same with one isotope of each element, and the same by relaxation times, which treat every collision as resisting the flow. Tunnelling between modes gives 38% of it, or 0.46 W/(m K), which is left out of the shares of the heat above. Our own correction for the longest sound waves, which phono3py's mesh samples poorly, gives 7% of the conductivity. In grains of 100 nm, whose walls scatter every phonon, it is 1.11 W/(m K), or 93% as much. That includes 0.46 W/(m K) of tunnelling, which was calculated again with the walls' scattering added to the modes' widths. Of the heat in those grains, tunnelling aside, half is carried below 49 cm⁻¹ and nine tenths below 342, and the lowest three branches carry 65%. With tunnelling, the conductivity within such a grain is 1.09 W/(m K) along a, 0.94 along b and 1.25 along c. Tunnelling isn't calculated again for the mean values without four-phonon scattering and with one isotope of each element, but is held at 0.46 W/(m K).", "By the fitted force constants, the lowest optical mode at Γ is 53 cm⁻¹, moving the atoms mostly along b, with 82% of its kinetic energy on Cl; and the lowest mode of the waves that double the cell, at q = (0, 0, 1/2), is 32 cm⁻¹, moving the atoms mostly along b, with 43% of its kinetic energy on Tb, 23% on Cl, 19% on Mo and 15% on O. Under 40 cm⁻¹ the fit can be off by tens of cm⁻¹, and can hide a weak instability. A mode can be low because its atoms are heavy, so these shares needn't show which atom is held most loosely.", "At 600 K its phonons are strongly damped. Heat then also shifts their frequencies, which is left out, and can change the value by a third or more. The 4f levels of Tb, which scatter phonons and hold heat in a real crystal, are left out.", "A separate calculation of its harmonic spectrum, by frozen waves, found no imaginary mode at its own wavevectors."]}, "run_times": {"this_property": ["Drawing of randomly displaced supercells: 2 s on 4 vCPUs (AMD EPYC).", "Our DFT code, r²SCAN single point, 56 runs: from 8 s (56 atoms, 2×2×2 k-mesh) to 20 s (70 atoms, 9 k-points) on 16 vCPUs (AMD EPYC), summing to 11 min.", "Our DFT code, r²SCAN single point, 48 runs: from 13 s (56 atoms, 2 k-points) to 29 s (42 atoms, 2×2×2 k-mesh) on 4 vCPUs (AMD EPYC), summing to 17 min.", "Our DFT code, r²SCAN DFPT permittivity and Born charges with their ground state (14 atoms, 48 k-points): 78 s on 16 vCPUs (AMD EPYC).", "phono3py and FourPhonon, phonon Boltzmann transport with three-phonon scattering and randomly sampled four-phonon processes, after a fit of force constants to given forces (14 atoms, 630 three-phonon q-points): 11 min on 16 vCPUs (AMD EPYC).", "Together these used 7.2 vCPU-hours."]}}